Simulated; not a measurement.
{"formula": "OsAl2", "space_group": "I4/mmm", "property": "formation and cohesive energy", "units": {"formation energy": "eV per atom", "cohesive energy": "eV per atom"}, "notes": ["These energies are for 0 K, without zero-point motion, and without spin–orbit coupling unless their method names it.", "The starting structure is a calculated one from the Materials Project, with 3 atoms in the primitive cell.", "A method without structure_from relaxed the crystal itself. Its time sums all of its runs on this crystal, with any search of magnetic orders. A method with structure_from starts from that ground state, whose runs its time leaves out, and so does one with relaxed_again_from, which then relaxes the crystal by its own method. Runs on elements and free atoms, which many crystals share, are mostly left out too. Machines differ, so like runs' times can differ severalfold. K-points are counted before symmetry."], "calculated": {"learned potentials": [{"method": "MACE-MPA-0 (a learned potential that was trained on PBE), at its own relaxed structure and not DFT's", "program": "UPET 0.3.1; MACE 0.3.16; ASE 3.30", "values": {"formation energy": -0.564}, "vCPU_hours": 0.28, "longest_run": "The learned potentials MACE-MPA-0, PET-MAD, PET-OMat and PET-OMATPES, relaxation in each (17 atoms): 32 s on 4 vCPUs (Intel Xeon)", "time_is_shared_with": ["PET-MAD", "PET-OMATPES", "PET-OMat"]}, {"method": "PET-MAD (a learned potential that was trained on r²SCAN), at its own relaxed structure and not DFT's", "program": "UPET 0.3.1; MACE 0.3.16; ASE 3.30", "values": {"formation energy": -0.605}, "vCPU_hours": 0.28, "longest_run": "The learned potentials MACE-MPA-0, PET-MAD, PET-OMat and PET-OMATPES, relaxation in each (17 atoms): 32 s on 4 vCPUs (Intel Xeon)", "time_is_shared_with": ["PET-OMATPES", "PET-OMat", "MACE-MPA-0"]}, {"method": "PET-OMat (a learned potential that was trained on PBE), at its own relaxed structure and not DFT's", "program": "UPET 0.3.1; MACE 0.3.16; ASE 3.30", "values": {"formation energy": -0.57}, "vCPU_hours": 0.28, "longest_run": "The learned potentials MACE-MPA-0, PET-MAD, PET-OMat and PET-OMATPES, relaxation in each (17 atoms): 32 s on 4 vCPUs (Intel Xeon)", "time_is_shared_with": ["PET-MAD", "PET-OMATPES", "MACE-MPA-0"]}, {"method": "PET-OMATPES (a learned potential that was trained on r²SCAN), at its own relaxed structure and not DFT's", "program": "UPET 0.3.1; MACE 0.3.16; ASE 3.30", "values": {"formation energy": -0.669}, "vCPU_hours": 0.28, "longest_run": "The learned potentials MACE-MPA-0, PET-MAD, PET-OMat and PET-OMATPES, relaxation in each (17 atoms): 32 s on 4 vCPUs (Intel Xeon)", "time_is_shared_with": ["PET-MAD", "PET-OMat", "MACE-MPA-0"]}], "the local density approximation": [{"method": "LDA", "program": "our DFT code", "notes": ["Its PAW files were made for PBE, and in tests two programs' LDA formation energies typically differed by 0.01 eV per atom, and by 0.02 in oxides."], "values": {"formation energy": -0.555}, "vCPU_hours": 0.043, "longest_run": "Our DFT code, LDA single point (3 atoms, 864 k-points): 7 s on 4 vCPUs (Intel Xeon)"}], "GGAs": [{"method": "AM05", "program": "VASP 6.6.1", "values": {"formation energy": -0.52}}, {"method": "BLYP", "program": "our DFT code", "values": {"formation energy": -0.591}, "vCPU_hours": 0.052, "longest_run": "Our DFT code, BLYP single point with band energies (3 atoms, 512 k-points, bands at 286 k-points): 7 s on 4 vCPUs (Intel Xeon)"}, {"method": "PBE", "program": "VASP 6.6.1", "values": {"formation energy": -0.547}}, {"method": "PBE", "program": "our DFT code", "values": {"formation energy": -0.542}, "vCPU_hours": 0.044, "longest_run": "Our DFT code, PBE relaxation (3 atoms, 512 k-points, 6 steps): 10 s on 4 vCPUs (Intel Xeon)"}, {"method": "PBEsol", "program": "our DFT code", "values": {"formation energy": -0.531}, "vCPU_hours": 0.051, "longest_run": "Our DFT code, PBEsol relaxation (3 atoms, 512 k-points, 7 steps): 8 s on 4 vCPUs (Intel Xeon)"}, {"method": "PBEsol", "program": "VASP 6.6.1", "values": {"formation energy": -0.536}}, {"method": "revPBE", "program": "our DFT code", "values": {"formation energy": -0.536}, "vCPU_hours": 0.044, "longest_run": "Our DFT code, revPBE relaxation (3 atoms, 512 k-points, 6 steps): 7 s on 4 vCPUs (Intel Xeon)"}, {"method": "RPBE", "program": "our DFT code", "values": {"formation energy": -0.534}, "vCPU_hours": 0.046, "longest_run": "Our DFT code, RPBE relaxation (3 atoms, 512 k-points, 6 steps): 7 s on 4 vCPUs (Intel Xeon)"}], "GGAs with dispersion forces": [{"method": "BEEF-vdW", "program": "VASP 6.6.1", "values": {"formation energy": -0.562}}, {"method": "optB86b-vdW", "program": "VASP 6.6.1", "values": {"formation energy": -0.542}}, {"method": "optB88-vdW", "program": "VASP 6.6.1", "values": {"formation energy": -0.567}}, {"method": "PBE+D3", "program": "our DFT code", "values": {"formation energy": -0.573}, "vCPU_hours": 0.046, "longest_run": "Our DFT code, PBE+D3 relaxation (3 atoms, 512 k-points, 6 steps): 7 s on 4 vCPUs (Intel Xeon)"}, {"method": "rev-vdW-DF2", "program": "VASP 6.6.1", "values": {"formation energy": -0.544}}, {"method": "revPBE+D3", "program": "our DFT code", "values": {"formation energy": -0.597}, "vCPU_hours": 0.042, "longest_run": "Our DFT code, revPBE+D3 relaxation (3 atoms, 512 k-points, 5 steps): 6 s on 4 vCPUs (Intel Xeon)"}, {"method": "rVV10", "program": "VASP 6.6.1", "values": {"formation energy": -0.532}}, {"method": "vdW-DF-cx", "program": "VASP 6.6.1", "values": {"formation energy": -0.53}}, {"method": "vdW-DF2", "program": "VASP 6.6.1", "values": {"formation energy": -0.575}}, {"method": "vdW-DF3-opt2", "program": "VASP 6.6.1", "values": {"formation energy": -0.544}}, {"method": "BEEF-vdW, with its ensemble's spread", "program": "VASP 6.6.1", "relaxed_again_from": "r²SCAN", "uncertainty_of_the_calculation": {"formation energy": 0.08}, "values": {"formation energy": -0.562}}], "meta-GGAs": [{"method": "LAK", "program": "VASP 6.6.1", "values": {"formation energy": -0.676}}, {"method": "MS2", "program": "VASP 6.6.1", "values": {"formation energy": -0.536}}, {"method": "OFR2", "program": "VASP 6.6.1", "notes": ["In our tests this functional took one or more elements, which it isn't run on, to energies that seem too low by over 0.1 eV per atom. A compound could do the same."], "values": {"formation energy": -0.556}}, {"method": "revTPSS", "program": "VASP 6.6.1", "notes": ["In our tests this functional took one or more elements, which it isn't run on, to energies that seem too low by over 0.1 eV per atom. A compound could do the same."], "values": {"formation energy": -0.535}}, {"method": "r²SCAN", "program": "our DFT code", "values": {"formation energy": -0.632, "cohesive energy": 5.73}, "vCPU_hours": 0.061, "longest_run": "Our DFT code, r²SCAN single point with band energies (3 atoms, 512 k-points, bands at 286 k-points): 12 s on 4 vCPUs (Intel Xeon)"}, {"method": "r²SCAN", "program": "VASP 6.6.1", "values": {"formation energy": -0.641, "cohesive energy": 5.72}}, {"method": "r²SCAN", "program": "ABINIT 10.8.3", "values": {"formation energy": -0.643}}, {"method": "r²SCAN+D3", "program": "our DFT code", "values": {"formation energy": -0.646}, "vCPU_hours": 0.049, "longest_run": "Our DFT code, r²SCAN+D3 single point (3 atoms, 1,152 k-points): 9 s on 4 vCPUs (Intel Xeon)"}, {"method": "r²SCAN+D4", "program": "our DFT code", "values": {"formation energy": -0.642}, "vCPU_hours": 0.043, "longest_run": "Our DFT code, r²SCAN+D4 relaxation (3 atoms, 512 k-points, 5 steps): 7 s on 4 vCPUs (Intel Xeon)"}, {"method": "r²SCAN+rVV10", "program": "our DFT code", "values": {"formation energy": -0.61, "cohesive energy": 5.97}, "vCPU_hours": 0.05, "longest_run": "Our DFT code, r²SCAN+rVV10 single point with band energies (3 atoms, 512 k-points, bands at 286 k-points): 8 s on 4 vCPUs (Intel Xeon)"}, {"method": "r²SCAN-L", "program": "VASP 6.6.1", "notes": ["In our tests this functional took one or more elements, which it isn't run on, to energies that seem too low by over 0.1 eV per atom. A compound could do the same."], "values": {"formation energy": -0.589}}, {"method": "SCAN", "program": "VASP 6.6.1", "values": {"formation energy": -0.699}}, {"method": "r²SCAN+rVV10, corrected for spin–orbit coupling", "program": "our DFT code", "structure_from": "r²SCAN+rVV10", "spin_orbit_shift_from": {"formation energy": "r²SCAN+rVV10+SOC in our DFT code", "cohesive energy": "r²SCAN+rVV10+SOC in our DFT code"}, "values": {"formation energy": -0.589, "cohesive energy": 5.84}, "vCPU_hours": 0.0056, "longest_run": "Our DFT code, r²SCAN+rVV10+SOC single point with band energies (3 atoms, 256 k-points, bands at 13 k-points): 5 s on 4 vCPUs (Intel Xeon)"}, {"method": "r²SCAN, corrected for spin–orbit coupling", "program": "our DFT code", "structure_from": "r²SCAN", "spin_orbit_shift_from": {"formation energy": "r²SCAN+SOC in our DFT code", "cohesive energy": "r²SCAN+SOC in our DFT code"}, "values": {"formation energy": -0.611, "cohesive energy": 5.6}, "vCPU_hours": 0.022, "longest_run": "Our DFT code, r²SCAN+SOC single point with band energies (3 atoms, 256 k-points, bands at 13 k-points): 20 s on 4 vCPUs (Intel Xeon)"}], "hybrid functionals": [{"method": "B3LYP", "program": "our DFT code", "values": {"formation energy": -0.787}, "vCPU_hours": 0.33, "longest_run": "Our DFT code, B3LYP single point (3 atoms, 243 k-points, spin-polarised): 17 s on 16 vCPUs (Intel Xeon)"}, {"method": "HSE06", "program": "our DFT code", "values": {"formation energy": -0.721}, "vCPU_hours": 0.58, "longest_run": "Our DFT code, HSE06 single point (3 atoms, 243 k-points, spin-polarised): 54 s on 16 vCPUs (Intel Xeon)"}, {"method": "HSE06", "program": "VASP 6.6.1", "values": {"formation energy": -0.722}}, {"method": "HSE06+D3", "program": "our DFT code", "values": {"formation energy": -0.76}, "vCPU_hours": 0.49, "longest_run": "Our DFT code, HSE06+D3 relaxation (3 atoms, 243 k-points, 5 steps): 43 s on 16 vCPUs (Intel Xeon)"}, {"method": "HSEsol", "program": "our DFT code", "values": {"formation energy": -0.717}, "vCPU_hours": 0.58, "longest_run": "Our DFT code, HSEsol relaxation (3 atoms, 243 k-points, 4 steps): 36 s on 16 vCPUs (Intel Xeon)"}, {"method": "PBE0", "program": "our DFT code", "values": {"formation energy": -0.77}, "vCPU_hours": 0.47, "longest_run": "Our DFT code, PBE0 relaxation (3 atoms, 243 k-points, 5 steps): 29 s on 16 vCPUs (Intel Xeon)"}, {"method": "r²SCAN0", "program": "our DFT code", "values": {"formation energy": -0.847}, "vCPU_hours": 0.37, "longest_run": "Our DFT code, r²SCAN0 single point (3 atoms, 243 k-points, spin-polarised): 20 s on 16 vCPUs (Intel Xeon)"}, {"method": "r²SCANh", "program": "our DFT code", "values": {"formation energy": -0.717}, "vCPU_hours": 0.41, "longest_run": "Our DFT code, r²SCANh single point (3 atoms, 243 k-points, spin-polarised): 23 s on 16 vCPUs (Intel Xeon)"}, {"method": "HSE06, corrected for spin–orbit coupling", "program": "our DFT code", "structure_from": "HSE06", "spin_orbit_shift_from": {"formation energy": "r²SCAN+SOC in our DFT code"}, "values": {"formation energy": -0.7}, "vCPU_hours": 0.12, "longest_run": "Our DFT code, HSE06+SOC single point with band energies (3 atoms, 128 k-points, bands at 3 k-points): 26 s on 16 vCPUs (Intel Xeon)"}], "the RPA": [{"method": "RPA", "program": "VASP 6.6.1", "structure_from": "r²SCAN", "uncertainty_of_the_calculation": {"formation energy": 0.03, "cohesive energy": 0.21}, "notes": ["The RPA's orbitals, r²SCAN's and not PBEsol's, were chosen here partly because they matched measured energies and volumes slightly better, in tests that may have included this crystal."], "values": {"formation energy": -0.59, "cohesive energy": 5.63}}], "quantum Monte Carlo and coupled clusters": [{"method": "AFQMC", "program": "Our DFT code; VASP 6.6.1", "structure_from": "r²SCAN", "uncertainty_of_the_calculation": {"cohesive energy": 0.18}, "notes": ["Our DFT code calculated the energy by auxiliary-field quantum Monte Carlo (AFQMC) for the structure that r²SCAN relaxed, in a supercell of 15 atoms at one k-point, with a basis made from PBEsol's orbitals. VASP carried it to the infinite crystal by the random-phase approximation (RPA) on Hartree–Fock orbitals."], "values": {"cohesive energy": 5.91}}]}, "without_a_value": [{"methods": ["diffusion Monte Carlo on cohesion, on r²SCAN in our DFT code"], "why": "Our set-up doesn't run it: This tool has no energy for a free atom of Os."}]}